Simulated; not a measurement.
{"formula": "Y2NiPd", "space_group": "P2_1/m", "property": "orbital make-up of the electronic states", "method": {"name": "r²SCAN, with Löwdin's projections of the states", "program": "our DFT code", "known_error": "In our tests on 61 crystals, our DFT code and VASP agreed within 0.05 eV on a centre and 1 point on a share nine times in ten, but another choice of orbitals often changes a share by 10 to 60% of itself, and typically moves a centre by 0.1 eV, or by 0.3 for an early metal's d and 0.7 for a metal's p."}, "notes": ["Our DFT code projects the states on free atoms' orbitals, made orthogonal by Löwdin's method, and our own script averages over energy, so counts and shares are approximate.", "A shell's centre is the mean energy of the middle 80% of its filled states, over all its element's atoms, and its marks are the means around their 10% and 90% points. Its count includes its share of the bonds, so a formally empty shell has one too.", "Energies are from the Fermi level, and states are counted down to −12 eV, or −17 for Y 4d. A shell may have gaps between its marks, so its centre is a mean and needn't be a level. Weight in a distant band can pull a mark far out, and the centre too.", "Densities of states are of both spins, and are converged to about 5%, except beside narrow peaks and in dips. Those at the Fermi level are averaged over about 0.1 eV, so beside a steep edge they take in its tail.", "The rest of the states lies in shells that aren't named, such as most elements' outer s, or in no orbital, as between the atoms. Most metals' empty p shells aren't projected on, so their neighbours' counts and shares take in part of that weight.", "The d shell of Y is wide enough to take in part of the neighbours' states, so its weight in the filled states and at the Fermi level can be too high."], "caution": "The crystal's structure or ground state is in some doubt; see the notes after the results.", "structure": {"cell": {"a": 5.515, "b": 4.358, "c": 7.521, "beta": 110.16}, "sites": [["Y", "2e", 0.2181, 0.25, 0.434], ["Y", "2e", 0.2266, 0.25, 0.927], ["Ni", "2e", 0.6543, 0.25, 0.2898], ["Pd", "2e", 0.6602, 0.25, 0.7885]], "relaxed_in": "r²SCAN", "starting_structure": "a calculated one from the Alexandria database"}, "values": {"filled_shells": {"Y 4d": {"electrons_per_atom": 2.0, "centre_eV": -2.06, "lower_mark_eV": -4.1, "upper_mark_eV": -0.2}, "Ni 3d": {"electrons_per_atom": 8.9, "centre_eV": -1.58, "lower_mark_eV": -2.5, "upper_mark_eV": -1.2}, "Pd 4d": {"electrons_per_atom": 9.3, "centre_eV": -3.63, "lower_mark_eV": -4.1, "upper_mark_eV": -2.4}}, "states_at_the_fermi_level_per_eV_per_atom": 0.71, "mean_states_per_eV_per_atom_in_ranges_from_the_fermi_level": {"−1.5 to 0 eV": 1.04, "−0.3 to 0 eV": 0.74, "0 to 0.3 eV": 0.65, "0 to 1.5 eV": 0.86}, "shares_at_the_fermi_level_percent": {"Y 4d": 59, "Ni 3d": 12, "Pd 4d": 4, "the rest": 25}, "states_at_the_fermi_level_per_eV_per_atom_of_its_element": {"Y 4d": 0.84, "Ni 3d": 0.34, "Pd 4d": 0.11}}, "ground_state": {"method": "r²SCAN", "program": "our DFT code", "energy_above_hull_meV_per_atom": 21, "magnetic_order": "none"}, "notes_on_the_results": {"notes": ["Within 1.5 eV of the Fermi level the density of states, per eV and atom and averaged over about 0.1 eV, is highest (4.37) at the lower end of that range. Within 1.5 eV of the Fermi level it is lowest (0.22) at −0.90 eV.", "The remaining notes are on the crystal's structure and ground state.", "Another structure of this formula, one from OQMD in space group P2_1/m too but with its atoms arranged differently, lies 9 meV per atom below the crystal."]}, "run_times": {"this_property": ["Our DFT code, r²SCAN single point with density of states (8 atoms, 280 k-points, 1,950-point k-mesh for the density of states): 39 s on 16 vCPUs (Intel Xeon)."]}}